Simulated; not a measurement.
{"formula": "Cu6ScO8Cl", "space_group": "Fm-3m", "property": "relaxed structure and formation energy", "method": {"name": "r²SCAN", "program": "dft", "known_error": "On oxides and halides in our tests, it missed measured formation enthalpies by 0.07 eV per atom and volumes by 1% on average. Its competing phases and elements may have used any of our builds. Put on one zero, their energies agreed within 0.13 meV per atom in nine of ten, but about one magnetic run in fifty ended in another state."}, "notes": ["A learned potential took the relaxation's first steps, and DFT finished it. No distortion of lower symmetry was looked for, except any that an order of spins or orbitals brings, so the crystal may be unstable against one.", "The hull is built from a list of measured and predicted phases of these elements, in the same method. Most of those were relaxed by a learned potential and then loosely by DFT, which in a few left the potential's cell as it was.", "In our tests the cohesive energies of 22 transition metals missed by 0.4 eV per atom on average, and a compound carries its elements' errors in proportion.", "The states at the Fermi level are averaged over about 0.1 eV.", "Our list of phases has no other structure of this formula, so none was compared.", "Without a U, r²SCAN can turn an insulating oxide or halide with moments into a metal.", "r²SCAN can give a metal moments that are too large, or that the real one lacks, and can choose the wrong order."], "values": {"formation_energy_eV_per_atom": -1.284, "energy_above_hull_meV_per_atom": 0, "cohesive_energy_eV_per_atom": 4.5, "band_gap_eV": 0.0, "states_at_fermi_level_per_eV_per_atom": 0.12, "unenhanced_sommerfeld_coefficient_mJ_per_K2_per_mol_of_atoms": 0.28, "density_g_per_cm3": 5.28, "volume_Å3_per_atom": 11.58, "magnetic_order": "ferrimagnetic", "kind_of_order_is_decided_in_this_method": true, "net_moment_μB_per_formula_unit": 2.0, "dimensions_of_bonding": 3, "is_polar": false, "nearest_neighbours_Å": {"Cu–O": 1.89, "Sc–O": 2.21, "Cu–Cl": 3.2}, "neighbours": {"Cu": "4 O at 1.89 Å, 2 Sc at 3.20 Å, 8 Cu at 3.20 Å and 2 Cl at 3.20 Å", "Sc": "8 O at 2.21 Å [ScO₈ cube]", "Cl": "12 Cu at 3.20 Å", "O": "3 Cu at 1.89 Å and 1 Sc at 2.21 Å"}, "lowest_mixture_of_other_formulas": [{"formula": "Cu7O8Cl", "space_group": "Fm-3m", "share_of_atoms": 0.667, "formation_energy_eV_per_atom": -0.733, "structure_is_by_analogy": true}, {"formula": "Sc2O3", "space_group": "Ia-3", "share_of_atoms": 0.156, "formation_energy_eV_per_atom": -3.857, "structure_is_from": "the Materials Project"}, {"formula": "CuO", "space_group": "C2/c", "share_of_atoms": 0.146, "formation_energy_eV_per_atom": -0.771, "structure_is_from": "the Materials Project"}, {"formula": "CuCl2", "space_group": "C2/m", "share_of_atoms": 0.031, "formation_energy_eV_per_atom": -0.755, "structure_is_from": "the Materials Project"}], "energy_above_that_mixture_meV_per_atom": -56}, "structure": {"cell": {"a": 9.05}, "sites": [["Cu", "24d", 0, 0.25, 0.25], ["Sc", "4a", 0, 0, 0], ["Cl", "4b", 0.5, 0.5, 0.5], ["O", "32f", 0.141, 0.141, 0.141]], "relaxed_in": "r²SCAN", "before_relaxation": {"source": "a calculated one, made by putting other elements into a structure from the Materials Project or the Crystallography Open Database and relaxing it with the learned potential PET-OMat", "space_group": "Fm-3m", "cell": {"a": 9.141}, "sites": [["Cu", "24d", 0, 0.25, 0.25], ["Sc", "4a", 0, 0, 0], ["Cl", "4b", 0.5, 0.5, 0.5], ["O", "32f", 0.1409, 0.1409, 0.1409]]}}, "notes_on_the_results": {"notes": ["Through its 2 Cl and 4 O, Cu shares edges with 8 Cu and 2 Sc, and corners with 14 Cu (Cu–Cl–Cu 90 to 180°). Through its 8 O, Sc shares edges with 12 Cu.", "The formation energy is relative to fcc Cu, hcp Sc (ferromagnetic in r²SCAN, unlike the real metal; the moments lower that metal by about 40 meV per Sc atom), Cl₂ molecules and O₂ molecules.", "The relaxed crystal is itself among the listed phases, one built by analogy with a form of YCu₆ClO₈.", "In its magnetic order, a distortion strains the crystal by up to 0.4% and shifts atoms by up to 0.03 Å, which is averaged out in the structure that is given. Before that averaging, 5/6 of Cu has 4 O (2 at 1.88 and 2 at 1.89 Å) and 1/6 has 4 O at 1.92 Å."]}, "run_times": {"relaxation_and_ground_state": ["r²SCAN single point, 8 runs (16 atoms): from 4 s (5×5×5 k-mesh, light settings) to 25 s (5×5×5 k-mesh, spin-polarised, light settings) on 4 vCPUs, summing to 1.7 min.", "r²SCAN single point, 7 runs (spin-polarised, light settings): from 9 s (16 atoms, 5×5×5 k-mesh) to 86 s (32 atoms, 64 k-points) on 16 vCPUs (AMD EPYC), summing to 3.1 min.", "r²SCAN relaxation, 10 runs (spin-polarised): from 13 s (16 atoms, 8×8×8 k-mesh, 2 steps) to 82 s (32 atoms, 108 k-points, 8 steps) on 16 vCPUs, summing to 6.8 min.", "r²SCAN single point with band energies, 2 runs (16 atoms, 8×8×8 k-mesh, spin-polarised): 26 s (bands at 10 k-points) and 39 s (bands at 188 k-points) on 16 vCPUs.", "Together these used 3.1 vCPU-hours."]}}